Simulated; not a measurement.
{"formula": "Cu2MnCr3O8", "space_group": "R-3m", "property": "magnetic ground state among collinear orders", "method": {"name": "r²SCAN+U (U = 1.7 eV on Mn and 1 eV on Cr)", "program": "dft", "known_error": "On oxides and halides with a U in our tests, it told rightly whether a magnet has a net moment or is an antiferromagnet in 158 of 184, missed measured ordered moments by 0.3 μB on average, and gave an order to 10 of 11 that really have none. Its competing phases and elements may have used any of our builds. Put on one zero, their energies agreed within 0.13 meV per atom in nine of ten, but about one magnetic run in fifty ended in another state."}, "notes": ["The moments are spins alone, and a site's is that within a sphere whose radius is about 0.4 of its atom's shortest bond.", "A label such as O1 counts that element's sites, in the structure's order.", "The polarisation is averaged over about 0.1 eV.", "r²SCAN binds monovalent Cu in oxides too weakly against divalent Cu and the metal, by about 0.1 eV for each Cu atom in our test against measurement. So it makes Cu₂O unstable against CuO and Cu, though the real one is stable."], "caution": "Some of these results are doubtful; see the notes after them.", "values": {"magnetic_order": "ferrimagnetic", "kind_of_order_is_decided_in_this_method": true, "net_moment_μB_per_formula_unit": 11.0, "magnetisation_T": 0.89, "site_moments_μB": {"Cu": -0.4, "Mn": 2.96, "Cr": 2.43, "O1": -0.06, "O2": -0.04}, "spin_polarisation_at_fermi_level_percent": 100, "whole_band_gap_of_the_insulating_spin_eV": 2.12, "list_of_orders": [{"order": "parallel spins on Mn and Cr with Cu opposed", "energy_meV_per_magnetic_atom": 0}, {"order": "spins opposed in 1/3 of the Cr–Mn pairs at 2.92 Å and 2/3 of the Cr–Cr pairs at 5.03 Å", "energy_meV_per_magnetic_atom": 18.9}, {"order": "spins opposed in half of the Cr–Mn pairs at 2.92 Å and all of the Cr–Cr pairs at 5.03 Å", "energy_meV_per_magnetic_atom": 38}, {"order": "Cr opposed to Mn (spins opposed in all of the Cr–Mn pairs at 2.92 Å and none of the Cr–Cr pairs at 5.03 Å) (0.3 μB on Cu)", "energy_meV_per_magnetic_atom": 38}]}, "structure": {"cell": {"a": 5.924, "c": 14.184}, "sites": [["Cu", "6c", 0, 0, 0.3746], ["Mn", "3a", 0, 0, 0], ["Cr", "9d", 0.5, 0, 0.5], ["O", "6c", 0, 0, 0.2373], ["O", "18h", 0.1475, 0.8525, 0.0854]], "relaxed_in": "r²SCAN+U (U = 1.7 eV on Mn and 1 eV on Cr)", "starting_structure": "a guess, made by putting other elements into another crystal's structure, and relaxing or resizing it with learned potentials"}, "ground_state": {"method": "r²SCAN+U", "program": "dft", "energy_above_hull_meV_per_atom": 12}, "notes_on_the_results": {"notes": ["By their coarse meshes of k-points, the list's energies can be several meV off.", "This is the lowest state found from 11 collinear starts. The list's distances and energies, per Mn or Cr atom, are from rougher runs with fewer k-points, on the structure relaxed from parallel spins. With the two compared states relaxed and with the full k-points, the best other state whose large spins aren't parallel lies 15.3 meV per Mn or Cr atom higher. The list leaves out further states, from +45 up.", "The electrons with a U may settle in several states, and this is the lowest that a search found in this cell.", "It is a half-metal, with its gap in the minority spin.", "The crystal comes out as a metal with its U, which suits insulators: a U favours moments, and an order of charges or orbitals that would open a gap can be missed."]}}